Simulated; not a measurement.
{"formula": "Sr2NiZnGa2", "space_group": "Ibam", "property": "relaxed structure and formation energy", "method": {"name": "r²SCAN", "program": "dft", "known_error": "On alloys and other crystals with few anions or none in our tests, it missed measured formation enthalpies by 0.05 eV per atom and volumes by 1.5% on average. Its competing phases and elements may have used any of our builds. Put on one zero, their energies agreed within 0.13 meV per atom in nine of ten, but about one magnetic run in fifty ended in another state."}, "notes": ["A learned potential took the relaxation's first steps, and DFT finished it. No distortion of lower symmetry was looked for, except any that an order of spins or orbitals brings, so the crystal may be unstable against one.", "The hull is built from a list of measured and predicted phases of these elements, in the same method. Most of those were relaxed by a learned potential and then loosely by DFT, which in a few left the potential's cell as it was.", "In our tests the cohesive energies of 22 transition metals missed by 0.4 eV per atom on average, and a compound carries its elements' errors in proportion.", "The states at the Fermi level are averaged over about 0.1 eV.", "Our list of phases has no other structure of this formula, so none was compared."], "values": {"formation_energy_eV_per_atom": -0.365, "energy_above_hull_meV_per_atom": 63, "cohesive_energy_eV_per_atom": 2.93, "band_gap_eV": 0.0, "states_at_fermi_level_per_eV_per_atom": 0.63, "unenhanced_sommerfeld_coefficient_mJ_per_K2_per_mol_of_atoms": 1.48, "density_g_per_cm3": 5.17, "volume_Å3_per_atom": 23.49, "magnetic_order": "none", "dimensions_of_bonding": 3, "is_polar": false, "nearest_neighbours_Å": {"Ni–Ga": 2.44, "Zn–Ga": 2.62, "Sr–Ga": 3.18}, "neighbours": {"Sr": "6 Ga at 3.18 to 3.74 Å, 2 Zn at 3.19 Å, 2 Ni at 3.23 Å and 4 Sr at 4.08 Å", "Ni": "4 Ga at 2.44 Å, 2 Zn at 3.09 Å, 2 Ni at 3.10 Å and 4 Sr at 3.23 Å [distorted cuboctahedron]", "Zn": "4 Ga at 2.62 Å, 2 Ni at 3.09 Å, 2 Zn at 3.10 Å and 4 Sr at 3.19 Å", "Ga": "2 Ni at 2.44 Å, 2 Zn at 2.62 Å and 6 Sr at 3.18 to 3.74 Å"}, "shortest_distances_of_other_pairs_Å": {"Ga–Ga": 3.78}, "lowest_mixture_of_other_formulas": [{"formula": "SrNi2Zn3", "space_group": "Cmcm", "share_of_atoms": 0.333, "formation_energy_eV_per_atom": -0.267, "structure_is_from": "OQMD"}, {"formula": "Sr8Ga7", "space_group": "P2_13", "share_of_atoms": 0.309, "formation_energy_eV_per_atom": -0.481, "structure_is_from": "the Materials Project"}, {"formula": "Sr3Ni3Ga4", "space_group": "R3m", "share_of_atoms": 0.185, "formation_energy_eV_per_atom": -0.466, "structure_is_from": "OQMD"}, {"formula": "SrGa2", "space_group": "P6/mmm", "share_of_atoms": 0.173, "formation_energy_eV_per_atom": -0.602, "structure_is_from": "the Materials Project"}], "energy_above_that_mixture_meV_per_atom": 63}, "structure": {"cell": {"a": 6.189, "b": 14.712, "c": 6.191}, "sites": [["Sr", "8j", 0.2427, 0.3403, 0], ["Ni", "4a", 0, 0, 0.25], ["Zn", "4b", 0.5, 0, 0.25], ["Ga", "8j", 0.2264, 0.0862, 0]], "relaxed_in": "r²SCAN", "before_relaxation": {"source": "a calculated one from the Alexandria database", "space_group": "Ibam", "cell": {"a": 6.248, "b": 14.861, "c": 6.206}, "sites": [["Sr", "8j", 0.241, 0.3392, 0], ["Ni", "4a", 0, 0, 0.25], ["Zn", "4b", 0.5, 0, 0.25], ["Ga", "8j", 0.2236, 0.0889, 0]]}}, "notes_on_the_results": {"notes": ["The formation energy is relative to fcc Sr (ferromagnetic in r²SCAN, unlike the real metal; the moments lower that metal by about 8 meV per Sr atom), ferromagnetic fcc Ni, hcp Zn and α-Ga.", "No lower state came from starting with parallel or opposed spins."]}, "run_times": {"relaxation_and_ground_state": ["The learned potential PET-OMat, first guess at the structure, which DFT may not use (12 atoms): 11 s on 4 vCPUs (AMD EPYC).", "r²SCAN single point, 7 runs (12 atoms): from 10 s (120 k-points, light settings) to 32 s (120 k-points, spin-polarised, light settings) on 4 vCPUs (AMD EPYC), summing to 2.3 min.", "r²SCAN single point, 5 runs: from 14 s (12 atoms, 320 k-points) to 29 s (24 atoms, 64 k-points, spin-polarised, light settings) on 16 vCPUs (AMD EPYC), summing to 99 s.", "r²SCAN relaxation, 2 runs (12 atoms, 5 steps): 9 s (147 k-points) and 31 s (320 k-points) on 16 vCPUs (AMD EPYC).", "r²SCAN single point with band energies (12 atoms, 160 k-points, bands at 169 k-points): 23 s on 16 vCPUs (AMD EPYC).", "Together these used 53 vCPU-minutes."]}}